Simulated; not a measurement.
{"formula": "In7Ga3Sn2", "space_group": "P2/m", "property": "optical response and colour of a metal", "method": {"name": "r²SCAN", "program": "dft", "known_error": "In our tests on 21 metals, its reflectance near 633 nm missed the measured one by 4 percentage points in the median, but by 19 to 28 in copper, TiN and AuAl₂, and in an earlier test by 38 in VN."}, "notes": ["The spectrum is that of independent particles, without local fields or spin–orbit coupling. The free electrons' damping isn't calculated, but taken as 0.1 eV. The transitions between bands are smeared by 0.1 eV, and their lifetimes, which would smooth peaks and dips, are left out.", "A reflectance is a flat surface's at normal incidence, and the colour is that of its mirror reflection in daylight. They and ε are means over polarisations. The film is free-standing and has that mean ε, and the sunlight is AM1.5G. The sphere is far smaller than the wavelength, and a value for a range is a mean over photon energy.", "The lowest plasmon is taken as the first energy at which ε₁ rises through zero with an ε₂ under 2, or under 5 if that zero is sharp. The strongest peak of energy loss can lie far higher. Over 8 eV ε₁ often grazes zero, so the plasmon can be many eV wide, and another zero could have counted. Its energy hasn't been tested against measurement.", "The remaining notes are on the crystal's structure and ground state.", "r²SCAN puts grey tin, the reference for Sn, about 0.1 eV per atom too far below white tin, the metal (against the real difference in Mehl et al., arXiv:2010.07168). So a metal's formation energy can be about 0.1 eV too high for each Sn atom, as our fit to measured intermetallics also finds, with a wide scatter. That changes its energy above the hull only where elemental Sn is a competing phase."], "caution": "The crystal's structure or ground state is in some doubt; see the notes after the results.", "values": {"unscreened_plasma_energy_of_free_electrons_eV": 5.42, "least_unscreened_plasma_energy_over_polarisations_eV": 4.66, "polarisation_of_plasmon_and_onset": "in the direction in which the crystal conducts best", "lowest_plasmon_eV": 11.87, "interband_onset_eV": null, "reflectance_percent": {"450 nm": 80, "550 nm": 79, "633 nm": 79, "650 nm": 79}, "permittivity_at_633_nm": {"ε1": -28, "ε2": 27}, "interband_ε2": {"0.5 eV": 183, "0.75 eV": 109, "1 eV": 68, "1.25 eV": 55, "1.5 eV": 44, "2 eV": 26, "3 eV": 9.4, "5 eV": 2.1}, "plasmonic_quality_−ε1/ε2_at_633_nm": 1.0, "colour_CIELAB": {"L*": 91, "a*": 0, "b*": -1, "C*": 1}, "sunlight_absorbed_by_an_opaque_piece_percent": 19, "daylight_through_a_10_nm_film_percent": 13, "width_of_hyperbolic_range_eV": 0.0, "absorption_of_a_small_sphere_in_water_um2_per_um3": {"400 to 700 nm": 7.1, "700 to 1350 nm": 2.0}, "mean_interband_ε2_from_800_to_2500_nm": 84}, "structure": {"cell": {"a": 8.643, "b": 4.259, "c": 9.795, "beta": 117.15}, "sites": [["In", "1a", 0, 0, 0], ["In", "2m", 0.3198, 0, 0.7895], ["In", "2n", 0.067, 0.5, 0.79], ["In", "2n", 0.2566, 0.5, 0.5129], ["Ga", "1e", 0.5, 0.5, 0], ["Ga", "2m", 0.4649, 0, 0.3621], ["Sn", "2n", 0.3063, 0.5, 0.1676]], "relaxed_in": "r²SCAN", "starting_structure": "a calculated one from the Alexandria database"}, "ground_state": {"method": "r²SCAN", "program": "dft", "energy_above_hull_meV_per_atom": 91, "magnetic_order": "none"}, "notes_on_the_results": {"notes": ["The free electrons' plasma energy is 5.42 eV (6.2 along b, 5.3 at 40° from a and 4.7 at 13° from c). The plasmon is given for light polarised in the direction in which the crystal conducts best. With the transitions between bands, the lowest plasmon lies at 11.87 eV, where that polarisation's ε₁ rises through zero and ε₂, with the free electrons' part, is 0.17.", "For light polarised in the direction in which the crystal conducts best, the ε₂ of the transitions between bands is already over 1 at 0.3 eV, the lowest energy that is looked at, so no onset is given. A clear window, in which it stays under 1 just above the plasmon, is looked for only where the plasmon lies under 5 eV.", "The absorption of a small sphere of it in water has no strong, clear peak between 0.5 and 5 eV, but rises to 117 μm² per μm³ by 5 eV. The sphere's plasmon needs ε₁ near −3.5 and a small ε₂.", "The remaining notes are on the crystal's structure and ground state.", "The crystal's relaxation moved far from the starting structure."]}, "run_times": {"this_property": ["r²SCAN single point with independent-particle optics (12 atoms, 200 k-points, 100-point k-mesh for the optics, 169 bands, k·p interpolation between the k-points): 31 s on 16 vCPUs (AMD EPYC)."]}}